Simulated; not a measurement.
{"formula": "Sr3In2Ga3", "space_group": "Cmcm", "property": "relaxed structure and formation energy", "method": {"name": "r²SCAN", "program": "dft", "known_error": "On alloys and other crystals with few anions or none in our tests, it missed measured formation enthalpies by 0.05 eV per atom and volumes by 1.5% on average. Its competing phases and elements may have used any of our builds. Put on one zero, their energies agreed within 0.13 meV per atom in nine of ten, but about one magnetic run in fifty ended in another state."}, "notes": ["A learned potential took the relaxation's first steps, and DFT finished it. No distortion of lower symmetry was looked for, except any that an order of spins or orbitals brings, so the crystal may be unstable against one.", "The hull is built from a list of measured and predicted phases of these elements, in the same method. Most of those were relaxed by a learned potential and then loosely by DFT, which in a few left the potential's cell as it was.", "The states at the Fermi level are averaged over about 0.1 eV.", "A label such as Sr1 counts that element's sites, in the structure's order.", "The formation energy is relative to fcc Sr (ferromagnetic in r²SCAN, unlike the real metal; the moments lower that metal by about 8 meV per Sr atom), tetragonal In and α-Ga.", "Our list of phases has no other structure of this formula, so none was compared."], "values": {"formation_energy_eV_per_atom": -0.552, "energy_above_hull_meV_per_atom": 44, "cohesive_energy_eV_per_atom": 2.89, "band_gap_eV": 0.0, "states_at_fermi_level_per_eV_per_atom": 0.29, "unenhanced_sommerfeld_coefficient_mJ_per_K2_per_mol_of_atoms": 0.68, "density_g_per_cm3": 5.27, "volume_Å3_per_atom": 27.63, "magnetic_order": "none", "dimensions_of_bonding": 3, "is_polar": false, "nearest_neighbours_Å": {"Ga–Ga": 2.69, "In–Ga": 2.84, "Sr–Ga": 3.3}, "neighbours": {"Sr1": "5 Ga (2 at 3.38, 1 at 3.41 and 2 at 3.49 Å), 4 In at 3.56 Å and 6 Sr (2 at 3.98 and 4 at 4.12 Å)", "Sr2": "7 Ga at 3.30 to 3.74 Å, 4 In (2 at 3.37, 1 at 3.44 and 1 at 3.56 Å) and 4 Sr (1 at 3.98, 1 at 4.07 and 2 at 4.12 Å)", "In": "4 Ga (2 at 2.84, 1 at 2.87 and 1 at 2.95 Å) and 6 Sr (2 at 3.37, 1 at 3.44 and 3 at 3.56 Å)", "Ga1": "2 In at 2.87 Å (119° apart) and 7 Sr (2 at 3.38, 4 at 3.39 and 1 at 3.41 Å)", "Ga2": "1 Ga at 2.69 Å, 3 In (2 at 2.84 and 1 at 2.95 Å) and 6 Sr at 3.30 to 3.74 Å"}, "shortest_distances_of_other_pairs_Å": {"In–In": 3.99}, "lowest_mixture_of_other_formulas": [{"formula": "SrGa2", "space_group": "P6/mmm", "share_of_atoms": 0.562, "formation_energy_eV_per_atom": -0.602, "structure_is_from": "the Materials Project"}, {"formula": "SrIn", "space_group": "Fdd2", "share_of_atoms": 0.25, "formation_energy_eV_per_atom": -0.564, "structure_is_from": "the Materials Project"}, {"formula": "SrIn2", "space_group": "P6_3/mmc", "share_of_atoms": 0.188, "formation_energy_eV_per_atom": -0.621, "structure_is_from": "the Materials Project"}], "energy_above_that_mixture_meV_per_atom": 44}, "structure": {"cell": {"a": 4.772, "b": 11.601, "c": 15.97}, "sites": [["Sr", "4c", 0, 0.1274, 0.25], ["Sr", "8f", 0, 0.4116, 0.1101], ["In", "8f", 0, 0.2924, 0.5951], ["Ga", "4c", 0, 0.8332, 0.25], ["Ga", "8f", 0, 0.1074, 0.0318]], "relaxed_in": "r²SCAN", "before_relaxation": {"source": "a calculated one from the Alexandria database", "space_group": "Cmcm", "cell": {"a": 4.831, "b": 11.681, "c": 16.048}, "sites": [["Sr", "4c", 0, 0.1281, 0.25], ["Sr", "8f", 0, 0.4119, 0.1106], ["In", "8f", 0, 0.2923, 0.5956], ["Ga", "4c", 0, 0.8362, 0.25], ["Ga", "8f", 0, 0.1079, 0.0327]]}}, "notes_on_the_results": {"notes": ["No moments survive from a start with parallel spins.", "Its electrons could fill whole bands, but these overlap the next by at least 1.41 eV."]}, "run_times": {"relaxation_and_ground_state": ["The learned potential PET-MAD, first guess at the structure, which DFT may not use (16 atoms): 15 s on 4 vCPUs (Intel Xeon).", "r²SCAN single point, 2 runs (16 atoms): 29 s (96 k-points, light settings) and 34 s (24 k-points, spin-polarised) on 4 vCPUs (Intel Xeon).", "r²SCAN single point, 2 runs (16 atoms): 15 s (96 k-points, spin-polarised, light settings) and 16 s (288 k-points) on 16 vCPUs.", "r²SCAN relaxation (16 atoms, 96 k-points, 5 steps): 18 s on 16 vCPUs (Intel Xeon).", "r²SCAN single point with band energies (16 atoms, 120 k-points, bands at 112 k-points): 28 s on 16 vCPUs (AMD EPYC).", "Together these used 26 vCPU-minutes."]}}